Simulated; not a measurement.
{"film": "amorphous Si₄O₅N₂", "guest": "Na", "charge": "0", "method": "Plane-wave PAW DFT in our DFT code, at Γ, in fixed periodic cells with one added atom of the guest. Many starts were proposed by a learned potential, and r²SCAN found every structure here, with a cutoff of 330 eV, coarse grids and a held total spin. Energies are single points at those structures, with a free spin and the program's search for lower electronic states, in r²SCAN, r²SCAN+rVV10 and PBEsol at 570 eV, and in HSE06 and DD-PBE0 at 510 eV. (The cutoffs are smooth, and the program's warnings quote their upper ends, 10% higher.) Another method may prefer another site, spin or path than r²SCAN's. DD-PBE0 is PBE0 with 1/ε∞ of exact exchange, here 0.39. A full shell with a wide gap was tested for a magnetic state only in r²SCAN. There is no spin–orbit coupling, and no thermal or zero-point term. A cell's highest filled and lowest empty Kohn–Sham levels are given where they lie at the guest, shifted for its images, which can put them outside the gap.", "cells": "The film is modelled by 6 periodic cells, with no surface, which were chosen from 32 for a low energy, a wide gap and few dangling bonds. First learned NEP potentials quenched them from the melt at a median rate of about 4 K/ps and a chosen density, with springs against gas molecules, and the learned PET-MAD-S 1.6 annealed those. r²SCAN, in an earlier build of our DFT code, then aged each by keeping whichever of over 100 local disturbances lowered it, and r²SCAN+rVV10 relaxed it to zero stress. This record uses 2 of them.", "check_against_measurements": "This film and charge haven't been checked. In the method's main check, which it missed, singly charged ions' barriers in SiO₂ and As₂Se₃ were about a quarter too low. Six looser comparisons were from 56% too low to 31% too high, and four disputed or doubtful measurements were missed by factors of 2 to 9.", "known_errors": "Cells' barriers scatter by a median 21% of their mean. A missed chain leaves a barrier too high, and a missed site too low. Searched twice as hard from another seed, 11 barriers under 2.8 eV moved by a mean of 7% (37% at worst). Higher ones are usually too high: 11 moved by a mean of 12% (39% at worst), mostly downwards. The RPA, at r²SCAN's structures, differed from 113 full shells' barriers by a mean of 4%, and VASP's r²SCAN from 14 barriers by 1%. In cells four times as large, 9 barriers at charge +1 moved by a mean of 1.4%, and 3 other saddles weren't found again. Real films have rarer and deeper traps, and other defects, than a few small cells do.", "film_alone": {"atoms_in_a_cell": {"N": 20, "O": 50, "Si": 40}, "density_g_per_cm3": 2.5, "r²SCAN_permittivity_at_Γ_as_a_median_of_three_cells": {"static": 4.71, "optical": 2.55}, "gap_at_Γ_eV": {"r²SCAN": 4.7, "r²SCAN+rVV10": 4.6, "PBEsol": 4.09, "HSE06": 5.65, "DD-PBE0": 7.7}}, "definitions": "A cell's barrier is the highest top on the lowest chain of hops found that takes the guest from its lowest site to a site at least 10 Å away, and counts from the lowest site. The search, in r²SCAN, pulled the guest from the low sites in many directions, ran elastic bands between some of them, converged the saddles that mattered, and relaxed to both sides of each. The other methods were run only at the first site and r²SCAN's one or two highest tops, so they can miss their own highest. It's that atom's own barrier, with no field and no other defect. The charge is the whole cell's, and the barrier has no correction for its images. The film's strain energy is that of its atoms as they stand, with the guest taken away, over the untouched film. Its lasting change compares the last site with the first, each emptied and relaxed. Two of the film's atoms count as bonded up to 0.33 Å over their covalent radii's sum, unless both are Si, Ge, B or P and they share two or more N, O or C neighbours. A bond is listed as broken or made only if their distance also changes by over 0.5 Å, and a metal's contacts with metals, Si or Ge aren't listed.", "this_charge's_mean_energy_over_the_stablest_at_mid-gap_eV": {"r²SCAN": 0.38, "HSE06": 0.71}, "mean_barrier_eV": {"r²SCAN": 1.39, "r²SCAN+rVV10": 1.4, "PBEsol": 1.34, "HSE06": 1.4, "DD-PBE0": 1.41}, "methods_spread_percent_of_r²SCAN's": 5, "methods_agree_on_the_cells'_order": true, "rates": {"about": "log₁₀ of the rate a second of such a move, from each method's mean barrier, with an assumed prefactor of 10¹³ a second, no field, and the film and the charge unchanged. An error of 0.2 eV is 1.5 powers of ten at 400 °C.", "100 °C": {"r²SCAN": -5.8, "r²SCAN+rVV10": -5.9, "PBEsol": -5.1, "HSE06": -5.9, "DD-PBE0": -6.0, "r²SCAN's_slowest_and_fastest_cells": [-7.0, -4.5]}, "400 °C": {"r²SCAN": 2.6, "r²SCAN+rVV10": 2.5, "PBEsol": 3.0, "HSE06": 2.5, "DD-PBE0": 2.4, "r²SCAN's_slowest_and_fastest_cells": [1.9, 3.3]}}, "by_cell": {"cell 1": {"search": "157 pulls and 8 bands met 37 sites and 7 converged saddles, in 4,336 force calls, of which the last 3,823 gained little or nothing.", "barrier_eV": {"r²SCAN": 1.3, "r²SCAN+rVV10": 1.31, "PBEsol": 1.23, "HSE06": 1.29, "DD-PBE0": 1.33}, "r²SCAN": {"lowest_site": {"film's_bonds_changed": {"broken": {"Si–N": 1, "Si–O": 1}, "made": {"Si–O": 1}}, "neighbours_Å": "N 2.32, O 2.44, O 2.58, N 2.77", "guest's_Bader_charge_e": 0.91, "cell's_moment_μB": 1.0, "film's_strain_energy_eV": 2.73, "atoms_within_3.6_Å_of_the_guest_xyz": "N -0.53 -2.16 0.66; O -0.02 -0.33 2.42; O -2.40 0.83 -0.45; N -0.82 0.72 -2.55; O 2.53 1.46 0.76; Si -0.57 -1.88 2.29; Si -2.50 0.91 -2.09; N 0.36 -2.16 -2.69; Si -0.34 -0.77 -3.40; Si 0.93 0.51 3.38; O 1.05 1.99 2.77"}, "highest_top": {"distance_from_the_lowest_site_Å": 7.2, "film's_bonds_changed_since_then": "none", "neighbours_Å": "N 2.52, O 2.74, N 2.85", "guest's_Bader_charge_e": 0.93, "cell's_moment_μB": 1.0, "film's_strain_energy_eV": 3.03, "atoms_within_3.6_Å_of_the_guest_xyz": "N 0.50 2.21 1.10; O -2.07 1.44 1.06; N 2.72 0.83 -0.06; O -2.59 0.78 -1.26; Si 1.95 2.41 0.21; O 2.10 -0.83 2.17; Si -1.16 2.80 0.88; O -1.17 -0.29 -3.08; Si 3.24 -0.46 1.04; O 1.45 2.87 -1.26; Si -3.34 0.86 0.20"}, "hops": [{"top_eV": 1.16, "neighbours_at_the_top_Å": "O 2.33, O 2.40", "next_site_eV": 0.92, "neighbours_there_Å": "O 2.37, O 2.39, N 2.52, O 2.60", "guest_moves_Å": 6.5, "film's_largest_move_Å": 0.1}, {"top_eV": 1.3, "neighbours_at_the_top_Å": "N 2.52, O 2.74, N 2.85", "next_site_eV": 0.74, "neighbours_there_Å": "O 2.34, O 2.51, O 2.54, O 2.59, N 2.92", "guest_moves_Å": 4.8, "film's_largest_move_Å": 0.1}, {"top_eV": 0.93, "neighbours_at_the_top_Å": "O 2.27, O 2.38, N 2.89", "next_site_eV": 0.59, "neighbours_there_Å": "O 2.26, N 2.44, O 2.45, N 2.48, O 2.59, O 2.60", "guest_moves_Å": 2.8, "film's_largest_move_Å": 0.1}], "film's_bonds_changed_at_the_end": "none", "lasting_change_in_the_film_eV": 0.0}}, "cell 2": {"search": "142 pulls and 12 bands met 38 sites and 9 converged saddles, in 4,588 force calls, of which the last 3,690 gained little or nothing.", "barrier_eV": {"r²SCAN": 1.48, "r²SCAN+rVV10": 1.48, "PBEsol": 1.45, "HSE06": 1.51, "DD-PBE0": 1.49}, "r²SCAN": {"lowest_site": {"film's_bonds_changed": {"broken": {"Si–N": 1}}, "neighbours_Å": "N 2.32, O 2.46, O 2.58, O 2.63, O 2.70", "guest's_Bader_charge_e": 0.9, "cell's_moment_μB": 1.0, "highest_filled_level": {"over_the_film's_valence_edge_eV": 0.67, "share_on_the_guest": 0.0}, "lowest_empty_level": {"over_the_film's_valence_edge_eV": 3.41, "share_on_the_guest": 0.01}, "film's_strain_energy_eV": 2.91, "atoms_within_3.6_Å_of_the_guest_xyz": "N -2.15 0.65 -0.56; O 1.82 -0.93 1.38; O 0.81 1.23 2.12; O 1.12 2.37 -0.18; O 1.52 -2.10 -0.75; O -1.42 -2.64 0.88; Si 1.92 0.16 2.58; Si 1.17 2.68 1.42; Si 2.67 -1.94 0.41; Si -3.27 -0.58 -0.44; N -0.25 -1.83 -2.85; Si -2.31 1.84 -1.69; O -0.91 2.11 -2.57; Si 1.37 -2.26 -2.36"}, "highest_top": {"distance_from_the_lowest_site_Å": 12.6, "film's_bonds_changed_since_then": "none", "neighbours_Å": "O 2.23, O 2.23, O 2.25, O 2.64, O 2.74, N 2.82", "guest's_Bader_charge_e": 0.89, "cell's_moment_μB": 1.0, "film's_strain_energy_eV": 3.51, "atoms_within_3.6_Å_of_the_guest_xyz": "O 1.57 -1.57 0.17; O -2.22 0.26 -0.10; O -0.46 2.18 0.27; O -0.50 0.07 2.59; Si -1.91 1.87 -0.46; Si 2.63 -0.39 0.61; O 2.57 0.45 -0.84; N 0.44 -1.34 -2.44; Si 1.21 -2.30 -1.25; N 2.14 0.48 2.00; O -1.52 1.81 -2.04; Si 0.82 1.02 2.95; Si -3.19 -0.97 0.43; O 0.20 -3.48 -0.83"}, "hops": [{"top_eV": 1.37, "neighbours_at_the_top_Å": "O 2.12, N 2.17, O 2.21, O 2.42, O 2.48", "next_site_eV": 0.82, "neighbours_there_Å": "O 2.27, O 2.41, O 2.42, O 2.50, N 2.51, O 2.52, O 2.77", "guest_moves_Å": 5.8, "film's_largest_move_Å": 0.5, "lesser_sites_passed": 1}, {"top_eV": 1.3, "neighbours_at_the_top_Å": "O 2.12, O 2.31, O 2.31, O 2.52, O 2.75, N 2.88", "next_site_eV": 0.88, "neighbours_there_Å": "O 2.36, O 2.46, O 2.47, O 2.48, O 2.81", "guest_moves_Å": 3.0, "film's_largest_move_Å": 0.3}, {"top_eV": 1.21, "neighbours_at_the_top_Å": "O 2.19, O 2.33, N 2.85", "next_site_eV": 0.59, "neighbours_there_Å": "O 2.45, O 2.60, O 2.61, O 2.66, O 2.79", "guest_moves_Å": 3.4, "film's_largest_move_Å": 0.1}, {"top_eV": 1.48, "neighbours_at_the_top_Å": "O 2.23, O 2.23, O 2.25, O 2.64, O 2.74, N 2.82", "next_site_eV": 0.7, "neighbours_there_Å": "O 2.36, O 2.47, O 2.60, N 2.67, O 2.75, N 2.88", "guest_moves_Å": 7.8, "film's_largest_move_Å": 0.6, "lesser_sites_passed": 2}], "film's_bonds_changed_at_the_end": "none", "lasting_change_in_the_film_eV": 0.0}}}, "doubts": ["Some of these results are doubtful; see the notes after them."], "notes_on_the_results": {"doubts": ["At the lowest site in cell 1, in r²SCAN, r²SCAN+rVV10, PBEsol, HSE06 and DD-PBE0, much of the spin lies in the film, away from the guest.", "At the highest top in cell 1, in r²SCAN, r²SCAN+rVV10, PBEsol, HSE06 and DD-PBE0, much of the spin lies in the film, away from the guest.", "At the highest top in cell 2, in r²SCAN, r²SCAN+rVV10, PBEsol, HSE06 and DD-PBE0, much of the spin lies in the film, away from the guest."]}, "run_times": ["further relaxations at one charge, in r²SCAN at the searches' cutoff, in our DFT code, 2 runs (111 atoms): 76 to 89 s each on one H200.", "a stretch of the search for hops, in r²SCAN at the searches' cutoff, in our DFT code, 2 runs (111 atoms): 767 to 789 s each on one H200.", "single points in r²SCAN, with the search for lower states, in our DFT code, 5 runs (110 to 111 atoms): 154 to 951 s each on 8 vCPUs (AMD EPYC, Intel Xeon).", "single points in r²SCAN, then r²SCAN+rVV10, then PBEsol, with the search for lower states, in our DFT code, 6 runs (111 atoms): 163 to 269 s each on 8 vCPUs (AMD EPYC, Intel Xeon).", "single points in HSE06, then DD-PBE0, with the search for lower states, in our DFT code, 6 runs (111 atoms): 18 to 43 s each on one H200.", "relaxations of the film with the guest taken out, in r²SCAN at the searches' cutoff, in our DFT code, 2 runs (110 atoms): 247 to 711 s each on 4 vCPUs (AMD EPYC, Intel Xeon)."]}